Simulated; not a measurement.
{"formula": "Fe3CoPd4", "space_group": "C2/m", "property": "orbital make-up of the electronic states", "method": {"name": "r²SCAN, with Löwdin's projections of the states", "program": "our DFT code", "known_error": "In our tests on 61 crystals, our DFT code and VASP agreed within 0.05 eV on a centre and 1 point on a share nine times in ten, but another choice of orbitals often changes a share by 10 to 60% of itself, and typically moves a centre by 0.1 eV, or by 0.3 for an early metal's d and 0.7 for a metal's p."}, "notes": ["Our DFT code projects the states on free atoms' orbitals, made orthogonal by Löwdin's method, and our own script averages over energy, so counts and shares are approximate.", "A shell's centre is the mean energy of the middle 80% of its filled states, over all its element's atoms, and its marks are the means around their 10% and 90% points. Its count includes its share of the bonds, so a formally empty shell has one too.", "Energies are from the Fermi level, and states are counted down to −12 eV. A shell may have gaps between its marks, so its centre is a mean and needn't be a level. Weight in a distant band can pull a mark far out, and the centre too.", "Densities of states are of both spins, and are converged to about 5%, except beside narrow peaks and in dips. Those at the Fermi level are averaged over about 0.1 eV, so beside a steep edge they take in its tail.", "The rest of the states lies in shells that aren't named, such as most elements' outer s, or in no orbital, as between the atoms. Most metals' empty p shells aren't projected on, so their neighbours' counts and shares take in part of that weight.", "The remaining notes are on the crystal's structure and ground state.", "r²SCAN puts the magnetic metals Cr, Fe and Co too low in energy beside many of their compounds, so one that has been made can seem unstable, most of all where that element is among its competing phases.", "r²SCAN can give a metal moments that are too large, or that the real one lacks, and can choose the wrong order."], "structure": {"cell": {"a": 8.4, "b": 3.792, "c": 7.66, "beta": 117.17}, "sites": [["Fe", "2a", 0, 0, 0], ["Fe", "4i", 0.4991, 0, 0.2555], ["Co", "2c", 0, 0, 0.5], ["Pd", "4i", 0.2494, 0, 0.3753], ["Pd", "4i", 0.2503, 0, 0.8744]], "relaxed_in": "r²SCAN", "starting_structure": "a calculated one from the Alexandria database"}, "values": {"filled_shells": {"Fe 3d": {"electrons_per_atom": 6.5, "centre_eV": -3.36, "lower_mark_eV": -5.4, "upper_mark_eV": -0.8}, "Co 3d": {"electrons_per_atom": 7.7, "centre_eV": -2.56, "lower_mark_eV": -4.8, "upper_mark_eV": -0.7}, "Pd 4d": {"electrons_per_atom": 9.3, "centre_eV": -3.53, "lower_mark_eV": -5.5, "upper_mark_eV": -1.6}}, "states_at_the_fermi_level_per_eV_per_atom": 0.43, "mean_states_per_eV_per_atom_in_ranges_from_the_fermi_level": {"−1.5 to 0 eV": 0.83, "−0.3 to 0 eV": 0.62, "0 to 0.3 eV": 0.51, "0 to 1.5 eV": 0.92}, "shares_at_the_fermi_level_percent": {"Fe 3d": 41, "Co 3d": 16, "Pd 4d": 16, "the rest": 27}, "states_at_the_fermi_level_per_eV_per_atom_of_its_element": {"Fe 3d": 0.47, "Co 3d": 0.56, "Pd 4d": 0.13}}, "ground_state": {"method": "r²SCAN", "program": "our DFT code", "energy_above_hull_meV_per_atom": 78, "magnetic_order": "ferromagnetic"}, "notes_on_the_results": {"notes": ["Within 1.5 eV of the Fermi level the density of states, per eV and atom and averaged over about 0.1 eV, is highest (1.63) at the lower end of that range. Within 1.5 eV of the Fermi level it is lowest (0.43) at the Fermi level."]}, "run_times": {"this_property": ["Our DFT code, r²SCAN single point with density of states (8 atoms, 11×11×11 k-mesh, 19×19×19 k-mesh for the density of states, spin-polarised): 3.9 min on 16 vCPUs (AMD EPYC)."]}}